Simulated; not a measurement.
{"formula": "Mo3Cr5", "space_group": "Cmmm", "property": "electric field gradients and quadrupole couplings", "method": {"name": "r²SCAN", "program": "dft", "known_error": "In our tests on 74 crystals, none a known magnet or with a U, 83 quadrupole couplings lay typically 10% from the measured ones, but small ones can be far off, and in four salts with nearly degenerate d orbitals Fe's Mössbauer splittings were mostly 1.6 to 3 times too large."}, "notes": ["The gradients are for atoms at rest. Vzz is the tensor's principal value of largest size. A coupling is the size of eQVzz/h, for the isotope's tabulated quadrupole moment Q (Stone, IAEA, INDC(NDS)-0833, 2021). A site's number counts its element's sites in the structure's order.", "The gradients are those of the magnetic state, whose order, uneven filling of the orbitals or slight distortion can give a site a gradient or an asymmetry that the structure's symmetry forbids. Where it makes a site's atoms differ, the largest is given. An NQR line leaves out the hyperfine field of that order, which would split it.", "The remaining notes are on the crystal's structure and ground state.", "r²SCAN puts the magnetic metals Cr, Fe and Co too low in energy beside many of their compounds, so one that has been made can seem unstable, most of all where that element is among its competing phases.", "r²SCAN can give a metal moments that are too large, or that the real one lacks, and can choose the wrong order.", "r²SCAN's large moments on Cr made several metals' volumes over 5% too large in our tests."], "caution": "Some of these results are doubtful; see the notes after them.", "values": {"sites": {"Mo1": {"Vzz_1e21_V_per_m2": 2.44, "asymmetry": 0.14, "isotope": "95Mo", "quadrupole_coupling_size_MHz": 1.3, "highest_NQR_line_MHz": 0.388}, "Mo2": {"Vzz_1e21_V_per_m2": -2.27, "asymmetry": 0.06, "isotope": "95Mo", "quadrupole_coupling_size_MHz": 1.21, "highest_NQR_line_MHz": 0.362}, "Cr1": {"Vzz_1e21_V_per_m2": 0.7, "asymmetry": 0.76, "Vzz_axis": "along a", "isotope": "53Cr", "quadrupole_coupling_size_MHz": 2.54, "highest_NQR_line_MHz": 1.38}, "Cr2": {"Vzz_1e21_V_per_m2": 1.22, "asymmetry": 0.27, "Vzz_axis": "along a", "isotope": "53Cr", "quadrupole_coupling_size_MHz": 4.42, "highest_NQR_line_MHz": 2.23}, "Cr3": {"Vzz_1e21_V_per_m2": 0.74, "asymmetry": 0.48, "Vzz_axis": "along a", "isotope": "53Cr", "quadrupole_coupling_size_MHz": 2.69, "highest_NQR_line_MHz": 1.4}}}, "structure": {"cell": {"a": 3.069, "b": 4.316, "c": 17.213}, "sites": [["Mo", "2a", 0, 0, 0], ["Mo", "4l", 0, 0.5, 0.1319], ["Cr", "2d", 0, 0, 0.5], ["Cr", "4k", 0, 0, 0.2593], ["Cr", "4l", 0, 0.5, 0.3795]], "relaxed_in": "r²SCAN", "starting_structure": "a calculated one from the Alexandria database"}, "ground_state": {"method": "r²SCAN", "program": "dft", "energy_above_hull_meV_per_atom": 64, "magnetic_order": "antiferromagnetic"}, "notes_on_the_results": {"notes": ["By Löwdin's projections, Cr1's d orbitals hold 5.05 electrons, and dxy + dx²−y² − (dxz + dyz)/2 − dz² is +0.01, with z along the axis of Vzz; Cr2's d orbitals hold 5.03 electrons, and dxy + dx²−y² − (dxz + dyz)/2 − dz² is +0.02, with z along the axis of Vzz; Cr3's d orbitals hold 5.05 electrons, and dxy + dx²−y² − (dxz + dyz)/2 − dz² is +0.01, with z along the axis of Vzz. These counts move charge from anions to cations, so they compare only between sites with like neighbours, and to about 0.03 electron. A positive imbalance makes Vzz more positive, but uneven p orbitals, which aren't counted, often outweigh it.", "At Mo1 and Mo2, a coarser mesh of k-points may change the gradient by up to a quarter, or by 0.04 × 10²¹ V/m² where it is small."]}, "run_times": {"this_property": ["r²SCAN single point with electric field gradients, 2 runs (16 atoms, spin-polarised): 40 s (352 k-points) and 54 s (816 k-points) on 16 vCPUs (Intel Xeon).", "r²SCAN single point (16 atoms, 352 k-points, spin-polarised): 61 s on 16 vCPUs (Intel Xeon).", "Together these used 41 vCPU-minutes."]}}